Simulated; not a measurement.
{"formula": "Cu3POSe3", "space_group": "Cm", "property": "point defect", "of": {"defect": "interstitial Se"}, "method": {"name": "r²SCAN supercell at one k-point, searched from several starting structures in PBEsol, corrected for its size, and set against HSE06's band edges", "program": "VASP 6.6.1, with our DFT code for the band edges and the permittivity, and pydefect 0.10.1 for the correction"}, "notes": ["Charges from 0 to −2 were calculated, in a supercell of 48 atoms whose images lie 9.9 Å apart. There, at one mean-value k-point, away from Γ, VASP relaxed 14 defect structures with PBEsol, and then, with r²SCAN, the best at each charge that the defect held. A relaxation stops, often at its first step in the second functional, once it is predicted to gain under 4 meV more in the first or 8 meV in the second, and that gain is counted. One that runs out of steps may have up to 50 meV left. The size correction (after Kumagai and Oba) uses a static permittivity of 9.6 to 15.2 by axis.", "Each charge's spin was chosen at a k-point that splits degenerate levels, and in PBEsol unless another came close there, so a higher one may be the true one. Only its likeliest places were calculated, so a lower one may have been missed. Only the nearest neighbours are listed, so longer bonds may be left out.", "The remaining notes are on the crystal's structure and ground state.", "r²SCAN binds monovalent Cu in oxides too weakly against divalent Cu and the metal, by about 0.1 eV for each Cu atom in our test against measurement. So it makes Cu₂O unstable against CuO and Cu, though the real one is stable.", "r²SCAN puts Cu's and Ag's filled d levels too high, so such a compound's gap is typically 0.6 to 1.1 eV too narrow, and can close."], "caution": "Some of these results are doubtful; see the notes after them.", "values": {"host_band_gap_eV": 1.27, "stable_charges": null, "transition_levels": [{"charges": "0/-1", "above_valence_band_eV": null, "below_conduction_band_eV": null}, {"charges": "-1/-2", "above_valence_band_eV": null, "below_conduction_band_eV": null}], "formation_energy_with_fermi_level_at_valence_band_top_eV": {"0": null, "-1": null, "-2": 3.91}, "formation_energy_with_fermi_level_in_mid_gap_eV": null, "growth_for_these_energies": {"favours_the_defect": "most", "chemical_potentials_from_elements_at_0_K_eV": {"Se": -0.25}, "in_equilibrium_with": ["the phases into which the crystal would decompose, in its place", "solid CuP₂ from the Materials Project", "solid CuSe from our own calculations", "solid Cu₃PSe₄ from the Materials Project"]}, "unpaired_electrons": {"0": 0, "-1": 1, "-2": 0}}, "structure": {"cell": {"a": 8.215, "b": 7.454, "c": 6.353, "beta": 129.07}, "sites": [["Cu", "2a", 0, 0, 0], ["Cu", "4b", 0.1694, 0.282, 0.5932], ["P", "2a", 0.6441, 0, 0.1264], ["O", "2a", 0.5835, 0, 0.31], ["Se", "2a", 0.9981, 0, 0.364], ["Se", "4b", 0.0346, 0.264, 0.8372]], "relaxed_in": "r²SCAN", "starting_structure": "a calculated one from the Open Quantum Materials Database"}, "ground_state": {"method": "r²SCAN", "program": "our DFT code", "energy_above_hull_meV_per_atom": 122, "magnetic_order": "none"}, "notes_on_the_results": {"notes": ["Aligned by the mean electrostatic potential, HSE06's valence-band top lies 0.58 eV below r²SCAN's, and its conduction-band bottom 0.20 eV above r²SCAN's, whose gap is 0.49 eV with the supercell's settings. Unless it is said below, a deep level stays put while those edges move, so its depth changes by that edge's shift.", "At a charge of −2, it has 4 Cu at 2.31 to 2.45 Å, and one Se atom has moved 1.1 Å away from it. At a charge of −1, with one unpaired electron and 64% of the atoms' spin on three Se and two Cu, it has 3 Cu at 2.33 to 2.43 Å and 1 P at 2.46 Å, and one Se atom has moved 1.0 Å away from it. At a charge of 0, it has 3 Cu at 2.33 to 2.42 Å and 1 P at 2.53 Å, and one Se atom has moved 0.7 Å away from it.", "These energies put the crystal 122 meV per atom above its competing phases of other formulas, so it is taken as level with them, which narrows the chemical potentials' range or fixes them. From its element at 0 K, whatever else that would form, it costs 0.25 eV less.", "The following capture's numbers are only for information, and aren't settled, since the energy of one of its two charges isn't. At a charge of −1 the defect can capture a hole from the valence-band top, which frees 0.70 eV. The energy that the atoms then give to phonons is uncertain, since before they move the captured carrier may lie partly in a band, so it isn't given, and nor is what follows from it. Any error in HSE06's gap passes into these energies.", "At a charge of 0 at least one starting structure didn't settle, or rearranged the whole cell, and is left out. No run was made at a positive charge, since the search stops where PBEsol shows no level of the defect's own for more holes, so such a state isn't ruled out.", "This method gives each carrier all of its band edge's move from r²SCAN to HSE06, or none of it, though a carrier may really take a part. Carriers that several atoms near the defect share are given none, which may leave the calculated state too low at a charge of 0 and −1. So the energy at a charge of 0 or −1 turns on that, and isn't settled. That leaves the list of stable charges, the formation energy in mid-gap and the levels (0/−1) and (−1/−2) unsettled.", "These numbers aren't settled, and are only for information. The charges that came out stable are 0, −1 and −2. With the Fermi level at the valence-band top, the formation energy came out at 2.03 eV at a charge of 0 and 2.73 eV at −1. Counted from the valence-band top, the runs put the level (0/−1) at 0.70 eV and the level (−1/−2) at 1.19 eV. In mid-gap the formation energy came out at 2.03 eV.", "O₂ is taken as no richer than at 1000 K and 1 bar, and all else is at 0 K. No growth is in equilibrium with so unstable a crystal. Its own atoms' chemical potentials are on average 0.12 eV higher than those that are used, and one element's may be many times that, which would shift the formation energies, but not the levels."], "on_the_method": {"known_error": "This sort of defect wasn't checked systematically, but donors' levels deeper than 0.1 eV were 0.4 eV from measured ones on average, and anion vacancies' 0.6 eV; formation energies were 0.5 eV off for Schottky and Frenkel pairs, nearly all in halides, and a like calculation of neutral oxygen vacancies was 0.8 eV off."}}, "run_times": {"this_property": ["Our DFT code, r²SCAN single point (8 atoms, 60 k-points): 7 s on 4 vCPUs (Intel Xeon 6975P-C).", "Our DFT code, HSE06 single point with band energies (8 atoms, 5×5×5 k-mesh, bands at 2 k-points): 2.2 min on 16 vCPUs (AMD EPYC).", "Our DFT code, r²SCAN single point with band energies (8 atoms, 128 k-points, bands at 4 k-points): 18 s on 4 vCPUs (Intel Xeon 6975P-C).", "Our DFT code, r²SCAN DFPT Γ-point phonons, permittivity and Born charges with their ground state (8 atoms, 252 k-points, further k-points of its own for the field's response): 2.5 min on 16 vCPUs (AMD EPYC).", "pydefect, finite-size charge corrections, 16 runs: 2 to 5 s each on 4 vCPUs, summing to 48 s.", "Its runs, timed or not, include those on the perfect crystal, and any on an element, but not those behind its hull of competing phases."]}}